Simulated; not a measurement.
{"film": "hydrogenated amorphous silicon carbonitride (SiCN:H) with 39% H", "guest": "Ru", "charge": "0", "method": "Plane-wave PAW DFT in our DFT code, at Γ, in fixed periodic cells with one added atom of the guest. Many starts were proposed by a learned potential, and r²SCAN found every structure here, with a cutoff of 330 eV, coarse grids and a held total spin. Energies are single points at those structures, with a free spin and the program's search for lower electronic states, in r²SCAN, r²SCAN+rVV10 and PBEsol at 570 eV, and in HSE06 and DD-PBE0 at 510 eV. (The cutoffs are smooth, and the program's warnings quote their upper ends, 10% higher.) Another method may prefer another site, spin or path than r²SCAN's. DD-PBE0 is PBE0 with 1/ε∞ of exact exchange, here 0.3. A full shell with a wide gap was tested for a magnetic state only in r²SCAN. There is no spin–orbit coupling, and no thermal or zero-point term. A cell's highest filled and lowest empty Kohn–Sham levels are given where they lie at the guest, shifted for its images, which can put them outside the gap.", "cells": "The film is modelled by 5 periodic cells, with no surface, which were chosen from 12 for a low energy and a wide gap. Each was built from chosen groups, with no dangling bond, by Wooten, Winer and Weaire's bond switching on our own rough springs, at a chosen 1.9 g/cm³, so its chemistry is assumed, and a deposited film has more defects. The learned potential PET-MAD-S 1.6 then relaxed each, with or without a brief anneal, and kept whichever of 50 or more local disturbances lowered it, and r²SCAN+rVV10 relaxed it to zero stress. This record uses 4 of them.", "check_against_measurements": "This film and charge haven't been checked. In the method's main check, which it missed, singly charged ions' barriers in SiO₂ and As₂Se₃ were about a quarter too low. Six looser comparisons were from 56% too low to 31% too high, and four disputed or doubtful measurements were missed by factors of 2 to 9.", "known_errors": "Cells' barriers scatter by a median 21% of their mean. A missed chain leaves a barrier too high, and a missed site too low. Searched twice as hard from another seed, 11 barriers under 2.8 eV moved by a mean of 7% (37% at worst). Higher ones are usually too high: 11 moved by a mean of 12% (39% at worst), mostly downwards. The RPA, at r²SCAN's structures, differed from 113 full shells' barriers by a mean of 4%, and VASP's r²SCAN from 14 barriers by 1%. In cells four times as large, 9 barriers at charge +1 moved by a mean of 1.4%, and 3 other saddles weren't found again. Real films have rarer and deeper traps, and other defects, than a few small cells do.", "film_alone": {"atoms_in_a_cell": {"Si": 36, "N": 22, "C": 28, "H": 54}, "density_g_per_cm3": 1.89, "r²SCAN_permittivity_at_Γ_as_a_median_of_three_cells": {"static": 4.92, "optical": 3.31}, "gap_at_Γ_eV": {"r²SCAN": 4.04, "r²SCAN+rVV10": 3.95, "PBEsol": 3.52, "HSE06": 4.76, "DD-PBE0": 5.89}}, "definitions": "A cell's barrier is the highest top on the lowest chain of hops found that takes the guest from its lowest site to a site at least 10 Å away, and counts from the lowest site. The search, in r²SCAN, pulled the guest from the low sites in many directions, ran elastic bands between some of them, converged the saddles that mattered, and relaxed to both sides of each. The other methods were run only at the first site and r²SCAN's one or two highest tops, so they can miss their own highest. It's that atom's own barrier, with no field and no other defect. The charge is the whole cell's, and the barrier has no correction for its images. The film's strain energy is that of its atoms as they stand, with the guest taken away, over the untouched film. Its lasting change compares the last site with the first, each emptied and relaxed. Two of the film's atoms count as bonded up to 0.33 Å over their covalent radii's sum, unless both are Si, Ge, B or P and they share two or more N, O or C neighbours. A bond is listed as broken or made only if their distance also changes by over 0.5 Å, and a metal's contacts with metals, Si or Ge aren't listed.", "this_charge's_mean_energy_over_the_stablest_at_mid-gap_eV": {"r²SCAN": 0.0, "HSE06": 0.0}, "mean_barrier_eV": {"r²SCAN": 2.75, "r²SCAN+rVV10": 2.78, "PBEsol": 2.95, "HSE06": 2.71, "DD-PBE0": 2.73}, "methods_spread_percent_of_r²SCAN's": 9, "methods_agree_on_the_cells'_order": false, "rates": {"about": "log₁₀ of the rate a second of such a move, from each method's mean barrier, with an assumed prefactor of 10¹³ a second, no field, and the film and the charge unchanged. An error of 0.2 eV is 1.5 powers of ten at 400 °C.", "100 °C": {"r²SCAN": -24.1, "r²SCAN+rVV10": -24.5, "PBEsol": -26.8, "HSE06": -23.6, "DD-PBE0": -23.9, "r²SCAN's_slowest_and_fastest_cells": [-33.5, -16.6]}, "400 °C": {"r²SCAN": -7.6, "r²SCAN+rVV10": -7.8, "PBEsol": -9.1, "HSE06": -7.3, "DD-PBE0": -7.4, "r²SCAN's_slowest_and_fastest_cells": [-12.8, -3.4]}}, "by_cell": {"cell 1": {"search": "6 paths that a learned potential proposed, 1326 pulls (511 of them drawing together atoms of the film that had lost a bond) and 40 bands met 606 sites and 139 converged saddles, in 70,105 force calls, of which the last 1,825 gained little or nothing.", "barrier_eV": {"r²SCAN": 2.2, "r²SCAN+rVV10": 2.24, "PBEsol": 2.3, "HSE06": 2.24, "DD-PBE0": 2.28}, "r²SCAN": {"lowest_site": {"film's_bonds_changed": {"broken": {"Si–C": 1, "Si–H": 1}}, "neighbours_Å": "H 1.60, H 1.83, C 2.19, Si 2.39, N 2.53", "guest's_Bader_charge_e": -0.41, "cell's_moment_μB": 0, "highest_filled_level": {"over_the_film's_valence_edge_eV": 0.52, "share_on_the_guest": 0.53}, "lowest_empty_level": {"over_the_film's_valence_edge_eV": 2.87, "share_on_the_guest": 0.4}, "film's_strain_energy_eV": 5.51, "atoms_within_3.6_Å_of_the_guest_xyz": "H 0.33 -1.09 1.12; H 0.00 1.67 -0.75; C -2.16 0.18 -0.24; Si -0.63 -2.21 -0.11; Si -0.77 0.69 2.15; Si -1.48 1.89 -0.08; N 2.37 -0.31 -0.83; H 2.24 0.45 -1.50; N 0.58 -0.81 -2.60; Si 1.74 -1.72 -1.67; N -1.28 2.28 1.58; H 2.56 -0.29 1.89; C 0.96 -3.03 -0.61; H 0.18 0.81 3.29; N -1.37 -2.87 1.27; H 2.53 1.97 1.22; C -2.34 -0.30 2.70; Si -3.39 -0.09 1.16; Si -0.84 -1.73 -3.05"}, "highest_top": {"distance_from_the_lowest_site_Å": 6.2, "film's_bonds_changed_since_then": {"broken": {"Si–H": 1, "C–H": 1}, "made": {"Si–C": 1, "Si–H": 1}}, "neighbours_Å": "H 1.57, H 1.57, C 2.10, H 2.14, N 2.21, Si 2.31", "guest's_Bader_charge_e": 0.08, "cell's_moment_μB": 0, "highest_filled_level": {"over_the_film's_valence_edge_eV": 1.41, "share_on_the_guest": 0.63}, "lowest_empty_level": {"over_the_film's_valence_edge_eV": 3.21, "share_on_the_guest": 0.29}, "film's_strain_energy_eV": 6.7, "atoms_within_3.6_Å_of_the_guest_xyz": "H 0.99 0.39 1.15; H 1.14 0.95 -0.52; C -0.58 1.98 0.41; H -1.18 -0.14 -1.77; N -1.04 -1.90 0.40; Si 0.37 -1.71 1.50; H -0.62 2.48 -0.56; H 0.14 2.54 1.02; H 2.48 -1.42 0.43; Si -2.56 -1.10 1.04; H -1.71 0.23 2.67; Si -2.26 1.95 1.18; C 2.14 -2.23 1.09; C -2.64 0.39 2.10; Si -1.25 -1.03 -3.01; H 0.05 -1.75 -3.08"}, "hops": [{"top_eV": 1.17, "neighbours_at_the_top_Å": "H 1.83, N 2.19, Si 2.28, C 2.29, N 2.30", "next_site_eV": 0.1, "neighbours_there_Å": "H 1.59, Si 2.23, Si 2.23, N 2.27, C 2.28, N 2.35, Si 2.53, C 2.69", "guest_moves_Å": 0.6, "film's_largest_move_Å": 2.6}, {"top_eV": 1.51, "top_is": "the highest point of a pull or a band, as no saddle converged", "neighbours_at_the_top_Å": "H 1.58, N 2.12, C 2.14, Si 2.19, Si 2.40, C 2.62", "next_site_eV": 0.68, "neighbours_there_Å": "H 1.58, Si 2.23, Si 2.25, C 2.27, N 2.33, H 2.34, N 2.34, Si 2.63", "guest_moves_Å": 0.0, "film's_largest_move_Å": 2.6, "lesser_sites_passed": 3}, {"top_eV": 2.09, "neighbours_at_the_top_Å": "H 1.64, H 2.04, N 2.12, Si 2.19, N 2.34", "next_site_eV": 1.03, "neighbours_there_Å": "H 1.57, H 1.58, H 1.93, H 1.95, H 2.20, N 2.54", "guest_moves_Å": 2.5, "film's_largest_move_Å": 2.5, "lesser_sites_passed": 1}, {"top_eV": 2.01, "neighbours_at_the_top_Å": "H 1.59, H 1.79, H 1.81, H 1.91, Si 2.47, Si 2.56", "next_site_eV": 1.06, "neighbours_there_Å": "H 1.57, H 1.58, H 1.83, H 1.93, C 2.13", "guest_moves_Å": 1.5, "film's_largest_move_Å": 2.3, "lesser_sites_passed": 5}, {"top_eV": 2.2, "neighbours_at_the_top_Å": "H 1.57, H 1.57, C 2.10, H 2.14, N 2.21, Si 2.31", "next_site_eV": 0.49, "neighbours_there_Å": "H 1.58, H 1.61, H 2.11, Si 2.13, N 2.31, Si 2.60", "guest_moves_Å": 4.7, "film's_largest_move_Å": 2.6, "lesser_sites_passed": 5}, {"top_eV": 2.01, "neighbours_at_the_top_Å": "H 1.55, H 1.59, H 2.03, Si 2.11, H 2.32, Si 3.05", "next_site_eV": 1.81, "neighbours_there_Å": "H 1.53, H 1.66, Si 2.15, N 2.53, Si 2.53", "guest_moves_Å": 3.1, "film's_largest_move_Å": 2.4, "lesser_sites_passed": 3}], "film's_bonds_changed_at_the_end": {"broken": {"Si–H": 1, "C–H": 1}, "made": {"Si–C": 1, "C–H": 1}}, "lasting_change_in_the_film_eV": 0.0}}, "cell 2": {"search": "9 paths that a learned potential proposed, 428 pulls (122 of them drawing together atoms of the film that had lost a bond) and 39 bands met 333 sites and 63 converged saddles, in 32,854 force calls, of which the last 5,959 gained little or nothing.", "barrier_eV": {"r²SCAN": 2.8, "r²SCAN+rVV10": 2.78, "PBEsol": 2.62, "HSE06": 2.78, "DD-PBE0": 2.8}, "r²SCAN": {"lowest_site": {"film's_bonds_changed": {"broken": {"Si–N": 1, "Si–H": 1}}, "neighbours_Å": "H 1.63, N 1.85, Si 2.28, Si 2.32, N 2.51", "guest's_Bader_charge_e": -0.16, "cell's_moment_μB": 0, "highest_filled_level": {"over_the_film's_valence_edge_eV": 0.54, "share_on_the_guest": 0.67}, "lowest_empty_level": {"over_the_film's_valence_edge_eV": 2.35, "share_on_the_guest": 0.46}, "film's_strain_energy_eV": 6.89, "atoms_within_3.6_Å_of_the_guest_xyz": "H 0.47 -1.49 -0.45; N 0.71 1.24 1.18; Si -1.27 1.53 -1.12; Si -1.57 -0.94 1.43; N 1.86 1.12 -1.26; H 0.53 1.27 2.18; Si 2.03 1.95 0.34; C -1.81 0.15 -2.31; H -0.97 -0.36 -2.79; H 2.72 -1.24 0.00; H -2.42 -0.58 -1.77; H 2.66 0.54 -1.47; H 1.72 -0.91 2.47; C -2.19 -2.57 0.61; H -2.47 -2.36 -0.42; N -2.59 2.27 -0.26; N -3.01 0.09 1.80; H -1.32 -3.23 0.58; C -0.19 2.87 -2.06"}, "highest_top": {"distance_from_the_lowest_site_Å": 9.6, "film's_bonds_changed_since_then": {"broken": {"Si–H": 2, "Si–C": 1, "C–H": 1}, "made": {"Si–H": 3, "Si–N": 1}}, "neighbours_Å": "H 1.58, C 1.94, C 2.22, Si 2.44, N 2.47, Si 2.60", "guest's_Bader_charge_e": 0.31, "cell's_moment_μB": 0.0, "guest's_Hirshfeld_moment_μB": 0.25, "highest_filled_level": {"over_the_film's_valence_edge_eV": 1.16, "share_on_the_guest": 0.49}, "lowest_empty_level": {"over_the_film's_valence_edge_eV": 2.21, "share_on_the_guest": 0.39}, "film's_strain_energy_eV": 7.66, "atoms_within_3.6_Å_of_the_guest_xyz": "H -0.40 1.51 -0.24; C 0.72 0.78 1.62; C -1.63 0.02 -1.51; Si -0.88 -2.27 -0.18; N 0.68 -2.30 0.60; Si 2.56 0.26 0.38; H 0.81 1.86 1.73; H -1.68 1.08 -1.79; H 0.92 0.31 2.59; N 2.53 -0.94 -0.90; Si -0.84 -1.12 -2.72; Si 0.77 -2.32 2.34; Si 2.20 -2.59 -0.28; N -0.77 -1.76 2.83; Si 2.35 -0.28 -2.50; C -1.03 -2.82 -1.95; C 0.99 -1.24 -3.23"}, "hops": [{"top_eV": 2.34, "top_is": "the highest point of a pull or a band, as no saddle converged", "neighbours_at_the_top_Å": "H 1.73, H 1.90, N 2.19, Si 2.57, Si 2.60", "next_site_eV": 1.05, "neighbours_there_Å": "H 1.59, H 2.02, N 2.18, C 2.40, Si 2.42, Si 2.51", "guest_moves_Å": 4.4, "film's_largest_move_Å": 1.9, "lesser_sites_passed": 8}, {"top_eV": 2.17, "top_is": "the highest point of a pull or a band, as no saddle converged", "neighbours_at_the_top_Å": "H 1.55, Si 2.28", "next_site_eV": 0.66, "neighbours_there_Å": "H 1.60, H 1.75, H 1.79, N 2.27, Si 2.28", "guest_moves_Å": 5.0, "film's_largest_move_Å": 3.2, "lesser_sites_passed": 2}, {"top_eV": 2.6, "top_is": "the highest point of a pull or a band, as no saddle converged", "neighbours_at_the_top_Å": "H 1.90, H 1.94, N 2.05, Si 2.43, Si 3.03", "next_site_eV": 0.34, "neighbours_there_Å": "H 1.59, C 2.05, Si 2.20, N 2.25, Si 2.27, C 2.50", "guest_moves_Å": 1.0, "film's_largest_move_Å": 2.4, "lesser_sites_passed": 2}, {"top_eV": 2.34, "neighbours_at_the_top_Å": "H 1.61, C 2.05, Si 2.18, N 2.37, Si 2.44", "next_site_eV": 1.12, "neighbours_there_Å": "H 1.59, C 1.82, Si 2.30, N 2.43, Si 2.45, N 2.58, N 2.73", "guest_moves_Å": 2.0, "film's_largest_move_Å": 4.0, "lesser_sites_passed": 4}, {"top_eV": 2.8, "neighbours_at_the_top_Å": "H 1.58, C 1.94, C 2.22, Si 2.44, N 2.47, Si 2.60", "next_site_eV": 1.28, "neighbours_there_Å": "H 1.58, C 2.16, N 2.21, C 2.25, N 2.36, Si 2.38", "guest_moves_Å": 2.1, "film's_largest_move_Å": 1.9, "lesser_sites_passed": 2}, {"top_eV": 2.24, "neighbours_at_the_top_Å": "H 1.66, C 2.15, N 2.32, Si 2.33, Si 2.63", "next_site_eV": 1.79, "neighbours_there_Å": "H 1.81, C 2.16, Si 2.34, N 2.40, Si 2.41", "guest_moves_Å": 0.5, "film's_largest_move_Å": 2.0}], "film's_bonds_changed_at_the_end": {"broken": {"Si–H": 2, "Si–C": 1, "C–H": 1}, "made": {"Si–H": 3, "Si–N": 1, "C–H": 1}}, "lasting_change_in_the_film_eV": 2.69}}, "cell 3": {"search": "11 paths that a learned potential proposed, 555 pulls (151 of them drawing together atoms of the film that had lost a bond) and 25 bands met 355 sites and 87 converged saddles, in 34,006 force calls, of which the last 3,506 gained little or nothing.", "barrier_eV": {"r²SCAN": 2.57, "r²SCAN+rVV10": 2.64, "PBEsol": 3.19, "HSE06": 2.39, "DD-PBE0": 2.46}, "r²SCAN": {"lowest_site": {"film's_bonds_changed": {"broken": {"Si–H": 2}, "made": {"Si–N": 1}}, "neighbours_Å": "H 1.58, H 1.64, H 1.70, H 1.85, Si 2.29", "guest's_Bader_charge_e": -0.43, "cell's_moment_μB": 0, "highest_filled_level": {"over_the_film's_valence_edge_eV": 0.87, "share_on_the_guest": 0.57}, "film's_strain_energy_eV": 6.15, "atoms_within_3.6_Å_of_the_guest_xyz": "H 0.94 -0.78 1.00; H 1.46 0.53 -0.52; H -1.31 -0.94 0.53; H -1.23 1.16 -0.75; Si 0.50 1.79 1.33; Si -1.72 0.29 1.55; C -1.57 0.70 -1.74; H 1.77 1.86 -1.03; H -0.27 -2.76 -0.02; H -2.33 -0.06 -1.60; H -1.77 -2.20 -0.76; N 0.58 -1.11 -2.86; H 2.78 -1.42 -0.63; C -0.95 -2.92 -0.86; Si -0.45 0.30 -3.16; C -1.14 1.94 2.33; H 2.19 0.34 2.41; H -2.06 1.60 -2.10; C 2.16 1.43 2.35; H 1.80 -2.15 2.11"}, "highest_top": {"distance_from_the_lowest_site_Å": 8.5, "film's_bonds_changed_since_then": {"broken": {"N–H": 1}, "made": {"Si–H": 1}}, "neighbours_Å": "H 1.54, H 1.57, N 2.06", "guest's_Bader_charge_e": 0.3, "cell's_moment_μB": 0, "highest_filled_level": {"over_the_film's_valence_edge_eV": 1.78, "share_on_the_guest": 0.75}, "lowest_empty_level": {"over_the_film's_valence_edge_eV": 3.68, "share_on_the_guest": 0.4}, "film's_strain_energy_eV": 4.76, "atoms_within_3.6_Å_of_the_guest_xyz": "H 0.16 1.52 0.24; H 0.40 -0.17 1.51; N -1.90 0.49 0.62; H 2.38 0.48 0.00; H -1.79 1.02 1.48; H -0.92 -2.52 -0.46; H 1.80 1.91 0.85; Si -2.45 -1.16 0.90; C 2.68 1.46 0.40; C -2.00 -2.33 -0.50; Si -2.72 1.44 -0.63; H -0.79 2.69 -1.48; H -2.19 -1.79 -1.44; H -2.85 0.34 -1.62; H -0.81 -2.20 2.45"}, "hops": [{"top_eV": 1.55, "neighbours_at_the_top_Å": "H 1.58, H 1.65, H 1.75, H 2.24", "next_site_eV": 0.7, "neighbours_there_Å": "H 1.52, H 1.63, H 1.76, Si 2.28", "guest_moves_Å": 1.0, "film's_largest_move_Å": 1.5}, {"top_eV": 2.14, "neighbours_at_the_top_Å": "H 1.57, H 1.78, H 2.00, H 2.10, Si 2.18", "next_site_eV": 1.1, "neighbours_there_Å": "H 1.59, H 1.93, C 2.15, Si 2.24, N 2.25, H 2.31, Si 2.38", "guest_moves_Å": 2.9, "film's_largest_move_Å": 1.7, "lesser_sites_passed": 4}, {"top_eV": 2.45, "neighbours_at_the_top_Å": "H 1.52, H 1.68, H 1.90, N 2.15, Si 2.34, Si 2.38, Si 2.77", "next_site_eV": 0.96, "neighbours_there_Å": "H 1.56, H 1.58, H 1.59, H 2.03, Si 2.25, N 2.32, Si 2.95", "guest_moves_Å": 1.2, "film's_largest_move_Å": 3.2, "lesser_sites_passed": 2}, {"top_eV": 2.04, "neighbours_at_the_top_Å": "H 1.57, H 1.58, H 1.88, C 2.23, N 2.23, Si 2.40, N 2.47", "next_site_eV": 1.16, "neighbours_there_Å": "H 1.54, H 1.56, H 2.04, C 2.15, Si 2.30, N 2.48, N 2.50", "guest_moves_Å": 2.2, "film's_largest_move_Å": 2.5, "lesser_sites_passed": 2}, {"top_eV": 2.3, "neighbours_at_the_top_Å": "H 1.53, H 1.57, H 1.59, H 1.87, C 2.37, N 2.53", "next_site_eV": 1.17, "neighbours_there_Å": "H 1.54, H 1.68, H 1.70, H 1.71, H 1.95, N 2.25, C 2.26", "guest_moves_Å": 1.7, "film's_largest_move_Å": 2.1, "lesser_sites_passed": 2}, {"top_eV": 2.57, "neighbours_at_the_top_Å": "H 1.54, H 1.57, N 2.06", "next_site_eV": 2.05, "neighbours_there_Å": "H 1.56, H 1.60, H 1.90, N 2.15, H 2.23", "guest_moves_Å": 4.6, "film's_largest_move_Å": 5.3, "lesser_sites_passed": 3}], "film's_bonds_changed_at_the_end": {"broken": {"N–H": 1}, "made": {"Si–H": 1}}, "lasting_change_in_the_film_eV": -1.26}}, "cell 4": {"search": "5 paths that a learned potential proposed, 298 pulls (89 of them drawing together atoms of the film that had lost a bond) and 14 bands met 232 sites and 44 converged saddles, in 22,077 force calls, of which the last 7,540 gained little or nothing.", "barrier_eV": {"r²SCAN": 3.45, "r²SCAN+rVV10": 3.47, "PBEsol": 3.71, "HSE06": 3.42, "DD-PBE0": 3.4}, "r²SCAN": {"lowest_site": {"film's_bonds_changed": {"broken": {"Si–H": 1}}, "neighbours_Å": "H 1.60, H 1.70, H 1.73, H 2.07, Si 2.32, N 2.35", "guest's_Bader_charge_e": -0.37, "cell's_moment_μB": 0, "highest_filled_level": {"over_the_film's_valence_edge_eV": 0.63, "share_on_the_guest": 0.54}, "lowest_empty_level": {"over_the_film's_valence_edge_eV": 3.43, "share_on_the_guest": 0.27}, "film's_strain_energy_eV": 4.15, "atoms_within_3.6_Å_of_the_guest_xyz": "H -0.02 -0.47 -1.53; H 1.44 -0.90 -0.10; H -1.50 0.85 -0.19; H 0.21 1.97 -0.60; Si -1.82 0.18 1.38; Si -1.49 -1.73 -0.44; N -0.42 1.00 2.09; Si 1.79 -0.99 1.56; C 0.59 2.89 -0.07; H 1.97 1.05 -2.13; H -1.71 1.24 -2.27; C -2.25 -1.63 1.57; Si -0.19 2.75 1.65; H 1.90 -1.26 -2.35; C 0.67 -1.39 2.96"}, "highest_top": {"distance_from_the_lowest_site_Å": 6.6, "film's_bonds_changed_since_then": {"broken": {"Si–H": 1, "C–H": 1}, "made": {"Si–H": 2}}, "neighbours_Å": "H 1.56, N 2.08, C 2.19, N 2.23, Si 2.47, C 2.78", "guest's_Bader_charge_e": 0.46, "cell's_moment_μB": 0, "highest_filled_level": {"over_the_film's_valence_edge_eV": 1.93, "share_on_the_guest": 0.68}, "lowest_empty_level": {"over_the_film's_valence_edge_eV": 3.39, "share_on_the_guest": 0.42}, "film's_strain_energy_eV": 5.57, "atoms_within_3.6_Å_of_the_guest_xyz": "H 0.04 1.13 -1.07; N -1.63 1.00 0.83; C 1.64 0.95 1.09; N 1.42 -1.70 0.21; Si 1.61 -0.74 1.73; H -1.43 1.96 0.55; H 0.75 -2.45 0.38; H 1.16 1.62 1.81; C -0.02 -0.73 2.68; H -1.16 -2.42 0.80; H 1.79 1.16 -1.82; Si -1.06 0.80 2.48; H -2.19 -0.28 -2.09; H 0.38 -1.37 -2.82; Si -3.17 0.83 -0.05; Si -0.89 -2.29 2.27; Si 2.14 -2.22 -1.30; C -3.17 -0.26 -1.60; C 0.78 -2.36 -2.58"}, "hops": [{"top_eV": 1.51, "neighbours_at_the_top_Å": "H 1.52, H 1.59, H 2.07, Si 2.27", "next_site_eV": 0.59, "neighbours_there_Å": "H 1.55, H 1.67, C 2.13, Si 2.37", "guest_moves_Å": 2.2, "film's_largest_move_Å": 1.5, "lesser_sites_passed": 2}, {"top_eV": 3.04, "neighbours_at_the_top_Å": "H 1.55, H 1.75, H 1.78, H 1.83, H 1.92, Si 2.65", "next_site_eV": 1.33, "neighbours_there_Å": "H 1.58, C 2.08, H 2.29, Si 2.31, H 2.35", "guest_moves_Å": 1.6, "film's_largest_move_Å": 3.6, "lesser_sites_passed": 2}, {"top_eV": 3.02, "neighbours_at_the_top_Å": "H 1.57, H 1.59, H 2.01, C 2.21, Si 2.30, N 2.38", "next_site_eV": 1.65, "neighbours_there_Å": "H 1.65, C 2.11, N 2.22, Si 2.23, Si 2.23, Si 2.41, C 2.49", "guest_moves_Å": 2.6, "film's_largest_move_Å": 2.0, "lesser_sites_passed": 3}, {"top_eV": 3.04, "top_is": "the highest point of a pull or a band, as no saddle converged", "neighbours_at_the_top_Å": "H 1.57, H 1.72, C 2.17, Si 2.25, N 2.31, Si 2.47, Si 2.57", "next_site_eV": 0.72, "neighbours_there_Å": "H 1.58, H 1.62, C 2.15, Si 2.20, N 2.24, C 2.42, Si 2.56", "guest_moves_Å": 2.6, "film's_largest_move_Å": 1.7, "lesser_sites_passed": 2}, {"top_eV": 3.45, "neighbours_at_the_top_Å": "H 1.56, N 2.08, C 2.19, N 2.23, Si 2.47, C 2.78", "next_site_eV": 2.22, "neighbours_there_Å": "H 1.54, H 1.56, H 1.64, N 2.21, N 2.35", "guest_moves_Å": 4.9, "film's_largest_move_Å": 3.9, "lesser_sites_passed": 4}, {"top_eV": 3.4, "neighbours_at_the_top_Å": "H 1.56, H 1.57, Si 2.16, H 2.16, N 2.37, N 2.56, N 2.65", "next_site_eV": 2.67, "neighbours_there_Å": "H 1.54, H 1.61, H 2.09, N 2.18", "guest_moves_Å": 1.6, "film's_largest_move_Å": 2.8}], "film's_bonds_changed_at_the_end": {"broken": {"Si–H": 1, "C–H": 1}, "made": {"Si–H": 2}}, "lasting_change_in_the_film_eV": 2.83}}}, "doubts": ["Some of these results are doubtful; see the notes after them."], "notes_on_the_results": {"doubts": ["In cell 1 the guest leaves the film damaged, so a lower way probably exists, which may be a collective one.", "The search in cell 1 was still finding lower chains or sites near its end.", "In cell 2 the guest leaves the film damaged, so a lower way probably exists, which may be a collective one.", "In cell 4 the guest leaves the film damaged, so a lower way probably exists, which may be a collective one."]}, "run_times": ["further relaxations at one charge, in r²SCAN at the searches' cutoff, in our DFT code, 4 runs (141 atoms): 96 to 181 s each on one H200.", "a stretch of the search for hops, in r²SCAN at the searches' cutoff, in our DFT code, 12 runs (141 atoms): 328 to 1,782 s each on one H200.", "searches for saddles and their ends with a learned potential, and not DFT, 8 runs (141 atoms): 544 to 1,078 s each on one shared H100.", "saddles from proposed paths, in r²SCAN at the searches' cutoff, in our DFT code, 4 runs (141 atoms): 200 to 269 s each on one H200.", "a stretch of the search for hops, in r²SCAN at the searches' cutoff, in our DFT code, 4 runs (141 atoms): 441 to 3,686 s each on one H100.", "bands that could complete a lower chain, in r²SCAN at the searches' cutoff, in our DFT code, 4 runs (141 atoms): 54 to 138 s each on one H100.", "single points in r²SCAN, with the search for lower states, in our DFT code, 16 runs (140 to 141 atoms): 53 to 1,539 s each on 8 vCPUs (AMD EPYC, AMD EPYC 9755, Intel Xeon, Intel Xeon Platinum 8259CL).", "single points in r²SCAN, then r²SCAN+rVV10, then PBEsol, with the search for lower states, in our DFT code, 11 runs (141 atoms): 155 to 791 s each on 8 vCPUs (AMD EPYC, AMD EPYC 9755, Intel Xeon, Intel Xeon 6975P-C, Intel Xeon Platinum 8488C).", "single points in HSE06, then DD-PBE0, with the search for lower states, in our DFT code, 7 runs (141 atoms): 29 to 70 s each on one H200.", "single points in HSE06, then DD-PBE0, with the search for lower states, in our DFT code, 4 runs (141 atoms): 29 to 133 s each on one H100.", "relaxations of the film with the guest taken out, in r²SCAN at the searches' cutoff, in our DFT code, 4 runs (140 atoms): 211 to 414 s each on 4 vCPUs (AMD EPYC, AMD EPYC 9755)."]}